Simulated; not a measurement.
{"material": "LuB₂ on Si(111)", "family": "metallic compounds on silicon and germanium", "design": {"semiconductor": "Si", "face": "(111)", "contact": "LuB2"}, "name": "LuB₂ on Si(111)", "semiconductor": "Si", "semiconductor_face": "(111)", "contact": "LuB2", "contact_structure": "relaxed from COD 1510749", "contact_space_group": "P6/mmm", "spin": "none, so any magnetic order is left out", "terminating_element": null, "segregated_element": null, "method": "Periodic cells of alternating semiconductor and contact, each with two interfaces and its own orientation of the contact, which takes the strain. The learned potential PET-MAD chose each cell's endings and arrangement. Our DFT code then relaxed all but the semiconductor's middle in r²SCAN (PAW, 480 eV). A barrier joins r²SCAN's Fermi level to the bulk's HSE06 band edges through the electrostatic potential in that middle, with spin–orbit coupling in the valence edge. It and the interface energy are means of the cell's two interfaces. The interface energy is against the bulk semiconductor and the strained contact, whose strain energy is the learned potential's, at the chemical potentials given, which are in the middle of any range that is left free, and against the pure element for any added atoms. That with no reservoir has each cell at the potentials that favour it least, of those that the two crystals allow. A relaxation has settled once its forces are under 0.12 eV/Å and the next step promises under 0.03 eV, or once they are under 0.35 eV/Å and two steps have gained under 0.03 eV.", "check_against_measurements": {"summary": "This method failed its comparison with measurements on such contacts. Against published barriers of 12 compound contacts on Si and Ge, half of them sputtered nitrides and most with one reading, it was 0.30 eV off (root mean square). The difference between two contacts was 0.36 eV off, which is worse than the 0.26 eV of predicting none, and had the right sign in only 7 of 18 pairs that differ by 0.2 eV or more. Three of the nitrides, including the worst miss, had an amorphous layer at the interface, which the calculation lacks, but it fails without them too. SiGe and interface energies are unchecked. So these values are this method's, and aren't known to be a real contact's.", "properties": {}}, "known_limit": "Where our DFT code holds a lanthanide's 4f shell in the core, it uses pslibrary's PAW files with an added f projector. That projector was set by agreement with VASP, so a repeat in VASP isn't wholly independent.", "notes": ["the 4f electrons of Lu are held in the core, as for a trivalent atom", "every interface is clean and at 0 K; the search lets the outer 3 to 4 Å of each crystal mix, which for a reactive metal can take up most or all of the contact, as that may be only 11 Å thick", "the search is short and can miss the lowest arrangement, and the barriers have no image lowering or band bending", "the k-mesh is shifted to leave out the zone's centre, so states at a band's very edge aren't sampled; a negative barrier means that the Fermi level lies in the band, and its size is rough", "VASP supplied the band edges' small steps from the k-mesh to the true extrema, and the spin–orbit shift"], "caution": "Some of these results are doubtful; see the notes after them.", "electron_barrier_eV": 0.19, "hole_barrier_eV": 0.93, "hse06_band_gap_eV": 1.12, "interface_energy_J_per_m2": 1.0, "interface_energy_with_no_reservoir_J_per_m2": 1.99, "values_are": "means over the cells", "cells_without_a_result": 0, "barrier_standard_error_eV": 0.09, "barrier_standard_error_is": "from the difference between a cell's two interfaces", "chemical_potentials_against_the_elements_eV": {"Si": 0.0, "Lu": -1.19, "B": -0.59}, "cells": [{"contact_face": "(0001)", "contact_strains_percent": [3.0, 3.0], "area_angstrom2": 38.4, "formula": "B32Lu20Si48", "electron_barrier_eV": 0.24, "hole_barrier_eV": 0.88, "interface_energy_J_per_m2": 1.02, "k_mesh": [6, 6, 1], "largest_force_eV_per_angstrom": 0.106, "relaxation_settled": true, "thickest_mixed_layer_angstrom": 0.0, "contact_atoms": 52, "contact_atoms_over_3.6_angstrom_from_the_semiconductors": 44, "structure_from_the_learned_potential": {"lattice_angstrom": [[0.0, 6.662, 0.0], [-5.77, -3.331, 0.0], [-1.936, 0.001, 41.789]], "species": ["B", "B", "B", "B", "B", "B", "B", "B", "Lu", "Lu", "Lu", "Lu", "Si", "Si", "Si", "Si", "Si", "Si", "Si", "Si", "Si", "Si", "Si", "Si", "Si", "Si", "Si", "Si", "Si", "Si", "Si", "Si", "Si", "Si", "Si", "Si", "Si", "Si", "Si", "Si", "Si", "Si", "Si", "Si", "Si", "Si", "Si", "Si", "Si", "Si", "Si", "Si", "Si", "Si", "Si", "Si", "Si", "Si", "Si", "Si", "Lu", "Lu", "Lu", "Lu", "B", "B", "B", "B", "B", "B", "B", "B", "Lu", "Lu", "Lu", "Lu", "B", "B", "B", "B", "B", "B", "B", "B", "Lu", "Lu", "Lu", "Lu", "B", "B", "B", "B", "B", "B", "B", "B", "Lu", "Lu", "Lu", "Lu"], "cartesian_positions_angstrom": [[-4.82, -1.63, -15.446], [-2.904, 1.693, -15.446], [-2.855, -1.629, -15.446], [-4.769, 1.69, -15.446], [-1.92, -0.014, -15.444], [0.016, 3.318, -15.444], [0.01, 0.016, -15.431], [-1.914, 3.346, -15.432], [-0.872, 4.971, -13.723], [-1.03, 1.639, -13.72], [-3.836, 3.443, -13.714], [-3.835, 0.018, -13.636], [-3.832, 2.038, -11.396], [-5.59, -1.008, -11.395], [-2.078, -1.015, -11.396], [-1.909, 3.335, -10.761], [-5.757, 3.338, -10.771], [-3.832, 0.008, -10.335], [-1.918, 3.334, -8.338], [-5.765, 3.334, -8.343], [-3.841, 0.003, -8.049], [-3.842, 4.397, -7.465], [-1.878, 1.136, -7.464], [-0.034, 4.468, -7.464], [-1.923, 1.11, -5.104], [-3.846, -2.221, -5.104], [0.0, 4.442, -5.104], [0.0, 2.221, -4.318], [-1.923, -1.11, -4.318], [-3.846, 2.221, -4.318], [0.0, 2.221, -1.963], [-1.923, -1.11, -1.963], [-3.846, 2.221, -1.963], [-3.846, 0.0, -1.178], [0.0, 6.662, -1.178], [-1.923, 3.331, -1.178], [-3.846, 0.0, 1.178], [0.0, 6.662, 1.178], [-1.923, 3.331, 1.178], [-1.923, 1.11, 1.963], [-3.846, -2.221, 1.963], [0.0, 4.442, 1.963], [-1.923, 1.11, 4.318], [-3.846, -2.221, 4.318], [0.0, 4.442, 4.318], [0.0, 2.221, 5.104], [-1.923, -1.11, 5.104], [-3.846, 2.221, 5.104], [-5.776, -1.065, 7.464], [-3.814, 2.195, 7.466], [-1.968, 5.525, 7.466], [-5.776, 3.331, 8.04], [-3.852, -0.004, 8.336], [-1.93, 3.327, 8.337], [-5.778, -3.33, 10.327], [-3.856, -0.005, 10.764], [-1.932, 3.326, 10.766], [-5.78, 1.302, 11.387], [-1.77, 1.006, 11.392], [-4.02, 4.34, 11.392], [-5.774, -3.32, 13.63], [-2.808, -1.601, 13.7], [-2.97, 1.728, 13.708], [-5.776, -0.077, 13.711], [-1.928, 3.346, 15.413], [-3.849, 0.011, 15.414], [-0.989, 1.657, 15.427], [-4.788, -1.672, 15.427], [-4.841, 1.67, 15.428], [-0.937, 4.999, 15.428], [-1.922, 0.044, 15.429], [-3.855, 3.375, 15.43], [-2.891, 1.682, 17.263], [-5.773, 0.012, 17.262], [-2.886, -1.649, 17.262], [-5.773, -3.316, 17.263], [-1.926, 3.346, 19.068], [-4.812, 1.679, 19.068], [-1.926, 0.016, 19.068], [-4.81, -1.652, 19.068], [-0.965, 1.678, 19.069], [-3.848, 0.013, 19.069], [-0.962, 5.009, 19.069], [-3.848, 3.346, 19.069], [-2.889, 1.682, 20.888], [-5.773, 0.016, 20.888], [-2.888, -1.65, 20.888], [-5.773, -3.315, 20.889], [-1.926, 3.346, 22.705], [-4.812, 1.682, 22.705], [-1.926, 0.016, 22.705], [-4.809, -1.649, 22.705], [-0.965, 1.681, 22.705], [-3.848, 0.014, 22.705], [-0.962, 5.012, 22.705], [-3.848, 3.346, 22.706], [-2.891, 1.682, 24.516], [-5.773, 0.018, 24.514], [-2.886, -1.649, 24.516], [-5.773, -3.31, 24.516]]}, "structure_relaxed_in_r2scan": {"lattice_angstrom": [[0.0, 6.662, 0.0], [-5.77, -3.331, 0.0], [-1.943, 0.036, 42.088]], "species": ["B", "B", "B", "B", "B", "B", "B", "B", "Lu", "Lu", "Lu", "Lu", "Si", "Si", "Si", "Si", "Si", "Si", "Si", "Si", "Si", "Si", "Si", "Si", "Si", "Si", "Si", "Si", "Si", "Si", "Si", "Si", "Si", "Si", "Si", "Si", "Si", "Si", "Si", "Si", "Si", "Si", "Si", "Si", "Si", "Si", "Si", "Si", "Si", "Si", "Si", "Si", "Si", "Si", "Si", "Si", "Si", "Si", "Si", "Si", "Lu", "Lu", "Lu", "Lu", "B", "B", "B", "B", "B", "B", "B", "B", "Lu", "Lu", "Lu", "Lu", "B", "B", "B", "B", "B", "B", "B", "B", "Lu", "Lu", "Lu", "Lu", "B", "B", "B", "B", "B", "B", "B", "B", "Lu", "Lu", "Lu", "Lu"], "cartesian_positions_angstrom": [[-4.786, -1.649, -15.558], [-2.888, 1.628, -15.558], [-2.875, -1.665, -15.573], [-4.78, 1.634, -15.566], [-1.923, -0.015, -15.578], [0.036, 3.312, -15.573], [0.002, -0.021, -15.544], [-1.908, 3.33, -15.543], [-0.922, 4.965, -13.865], [-0.981, 1.627, -13.876], [-3.83, 3.357, -13.884], [-3.829, -0.013, -13.748], [-3.844, 2.085, -11.418], [-5.644, -1.024, -11.42], [-2.039, -1.026, -11.418], [-1.916, 3.339, -10.687], [-5.759, 3.342, -10.686], [-3.839, 0.007, -10.407], [-1.926, 3.341, -8.296], [-5.771, 3.342, -8.296], [-3.849, 0.01, -8.107], [-3.844, 4.419, -7.459], [-1.896, 1.132, -7.46], [-0.023, 4.463, -7.459], [-1.923, 1.11, -5.104], [-3.846, -2.221, -5.104], [0.0, 4.442, -5.104], [0.0, 2.221, -4.318], [-1.923, -1.11, -4.318], [-3.846, 2.221, -4.318], [0.0, 2.221, -1.963], [-1.923, -1.11, -1.963], [-3.846, 2.221, -1.963], [-3.846, 0.0, -1.178], [0.0, 6.662, -1.178], [-1.923, 3.331, -1.178], [-3.846, 0.0, 1.178], [0.0, 6.662, 1.178], [-1.923, 3.331, 1.178], [-1.923, 1.11, 1.963], [-3.846, -2.221, 1.963], [0.0, 4.442, 1.963], [-1.923, 1.11, 4.318], [-3.846, -2.221, 4.318], [0.0, 4.442, 4.318], [0.0, 2.221, 5.104], [-1.923, -1.11, 5.104], [-3.846, 2.221, 5.104], [-5.77, -1.086, 7.449], [-3.819, 2.197, 7.45], [-1.951, 5.528, 7.45], [-5.764, 3.321, 8.076], [-3.843, -0.012, 8.283], [-1.918, 3.32, 8.285], [-5.774, -3.337, 10.364], [-3.856, -0.013, 10.665], [-1.927, 3.322, 10.668], [-5.769, 1.256, 11.378], [-1.8, 1.019, 11.378], [-3.976, 4.348, 11.383], [-5.781, -3.308, 13.685], [-2.854, -1.611, 13.807], [-2.922, 1.713, 13.795], [-5.779, -0.018, 13.82], [-1.933, 3.345, 15.471], [-3.84, 0.033, 15.471], [-0.966, 1.676, 15.504], [-4.822, -1.67, 15.487], [-4.828, 1.709, 15.497], [-0.951, 5.046, 15.488], [-1.917, 0.029, 15.509], [-3.875, 3.362, 15.504], [-2.892, 1.69, 17.361], [-5.777, 0.024, 17.358], [-2.89, -1.64, 17.357], [-5.777, -3.305, 17.37], [-1.934, 3.352, 19.158], [-4.819, 1.679, 19.166], [-1.934, 0.017, 19.173], [-4.816, -1.647, 19.17], [-0.964, 1.696, 19.165], [-3.852, 0.029, 19.16], [-0.966, 5.024, 19.169], [-3.846, 3.364, 19.174], [-2.893, 1.688, 21.004], [-5.774, 0.021, 21.002], [-2.889, -1.642, 21.003], [-5.777, -3.307, 21.005], [-1.936, 3.343, 22.832], [-4.816, 1.685, 22.838], [-1.93, 0.018, 22.846], [-4.818, -1.65, 22.842], [-0.966, 1.692, 22.838], [-3.848, 0.03, 22.834], [-0.962, 5.03, 22.841], [-3.848, 3.356, 22.849], [-2.891, 1.687, 24.655], [-5.774, 0.021, 24.642], [-2.89, -1.643, 24.65], [-5.775, -3.308, 24.654]]}}, {"contact_face": "(10-10)", "contact_strains_percent": [3.9, 3.0], "area_angstrom2": 51.3, "formula": "B31Lu21Si56", "electron_barrier_eV": 0.11, "hole_barrier_eV": 1.01, "interface_energy_J_per_m2": 0.96, "rough_electron_barriers_at_the_semiconductors_upper_and_lower_faces_from_the_field_in_its_middle_eV": [0.37, -0.16], "depth_of_the_deepest_atom_whose_bonding_differs_from_the_bulks_angstrom": 3.9, "k_mesh": [4, 4, 1], "largest_force_eV_per_angstrom": 0.105, "relaxation_settled": true, "thickest_mixed_layer_angstrom": 2.0, "contact_atoms": 52, "contact_atoms_over_3.6_angstrom_from_the_semiconductors": 27, "structure_from_the_learned_potential": {"lattice_angstrom": [[7.693, 0.0, 0.0], [-3.846, 6.662, 0.0], [3.915, -2.17, 34.841]], "species": ["Lu", "Lu", "Lu", "Lu", "B", "B", "B", "B", "B", "B", "B", "B", "Lu", "Lu", "Lu", "Lu", "Si", "Si", "Si", "Si", "Si", "Si", "Lu", "Si", "Si", "Si", "Si", "Si", "Si", "Si", "Si", "Si", "Si", "Si", "Si", "Si", "Si", "Si", "Si", "Si", "Si", "Si", "Si", "Si", "Si", "Si", "Si", "Si", "Si", "Si", "Si", "Si", "Si", "Si", "Si", "Si", "Si", "Si", "Si", "Si", "Si", "Si", "Si", "Si", "Si", "Si", "Si", "Si", "Si", "Si", "Si", "Si", "Lu", "Lu", "Lu", "Lu", "Si", "B", "B", "B", "B", "B", "B", "B", "Lu", "Lu", "Lu", "Lu", "B", "B", "B", "B", "B", "B", "B", "B", "Lu", "Lu", "Lu", "Lu", "B", "B", "B", "B", "B", "B", "B", "B"], "cartesian_positions_angstrom": [[2.558, 3.696, -15.821], [4.481, 0.364, -15.821], [-2.255, 5.358, -15.807], [-0.33, 2.028, -15.798], [3.014, 6.179, -14.891], [4.939, 2.847, -14.893], [2.093, 1.204, -14.888], [0.171, 4.534, -14.886], [1.599, 5.362, -14.097], [3.523, 2.029, -14.098], [-1.316, 3.691, -14.0], [0.618, 0.34, -14.0], [-0.754, 6.224, -13.018], [1.18, 2.9, -13.003], [5.882, 1.176, -12.961], [3.945, 4.497, -12.956], [-1.212, 3.715, -11.892], [0.689, 0.42, -11.895], [2.554, 3.695, -10.604], [4.47, 0.358, -10.586], [4.79, 2.752, -10.536], [2.856, 6.103, -10.538], [-1.877, 5.574, -9.912], [1.982, 3.362, -8.334], [5.705, 3.268, -8.277], [3.767, 6.627, -8.278], [3.928, 0.046, -8.248], [1.913, 1.133, -7.539], [0.017, 4.419, -7.541], [3.849, 4.436, -7.404], [5.803, 1.121, -7.395], [1.923, 1.11, -5.104], [0.0, 4.442, -5.104], [5.77, 1.11, -5.104], [3.846, 4.442, -5.104], [3.846, 2.221, -4.318], [1.923, 5.552, -4.318], [0.0, 2.221, -4.318], [-1.923, 5.552, -4.318], [3.846, 2.221, -1.963], [1.923, 5.552, -1.963], [0.0, 2.221, -1.963], [-1.923, 5.552, -1.963], [-1.923, 3.331, -1.178], [-3.846, 6.662, -1.178], [1.923, 3.331, -1.178], [0.0, 6.662, -1.178], [-1.923, 3.331, 1.178], [-3.846, 6.662, 1.178], [1.923, 3.331, 1.178], [0.0, 6.662, 1.178], [0.0, 4.442, 1.963], [1.923, 1.11, 1.963], [3.846, 4.442, 1.963], [5.77, 1.11, 1.963], [0.0, 4.442, 4.318], [1.923, 1.11, 4.318], [3.846, 4.442, 4.318], [5.77, 1.11, 4.318], [1.923, 5.552, 5.104], [3.846, 2.221, 5.104], [-1.923, 5.552, 5.104], [0.0, 2.221, 5.104], [1.986, 5.595, 7.419], [-0.103, 2.183, 7.45], [-2.016, 5.494, 7.452], [3.835, 2.221, 7.557], [-0.052, 6.552, 8.147], [1.798, 3.349, 8.145], [0.022, 0.022, 8.444], [-1.949, 3.324, 8.486], [0.836, 4.925, 9.76], [-1.667, 5.656, 10.524], [0.218, 2.392, 10.526], [4.957, 0.885, 10.601], [3.242, 3.855, 10.605], [3.555, 6.497, 11.515], [2.654, 1.537, 11.7], [0.684, 4.841, 11.763], [5.545, 3.205, 11.818], [-0.765, 4.004, 12.561], [4.102, 2.372, 12.578], [1.302, 0.756, 12.572], [2.042, 5.624, 12.65], [-0.263, 6.54, 13.474], [1.68, 3.173, 13.476], [6.467, 1.551, 13.49], [4.571, 4.834, 13.491], [2.138, 5.68, 14.43], [4.083, 2.36, 14.442], [1.194, 0.693, 14.41], [-0.736, 4.02, 14.429], [3.588, 6.517, 15.337], [5.512, 3.187, 15.356], [2.635, 1.525, 15.353], [0.695, 4.848, 15.356], [0.225, 2.359, 16.255], [-1.698, 5.691, 16.256], [3.105, 4.024, 16.259], [5.03, 0.689, 16.259], [3.592, 6.521, 17.166], [5.513, 3.189, 17.176], [2.628, 1.522, 17.176], [0.698, 4.851, 17.178], [1.189, 0.692, 18.095], [-0.736, 4.023, 18.099], [4.058, 2.349, 18.102], [2.133, 5.68, 18.101]]}, "structure_relaxed_in_r2scan": {"lattice_angstrom": [[7.693, 0.0, 0.0], [-3.846, 6.662, 0.0], [3.919, -2.16, 34.91]], "species": ["Lu", "Lu", "Lu", "Lu", "B", "B", "B", "B", "B", "B", "B", "B", "Lu", "Lu", "Lu", "Lu", "Si", "Si", "Si", "Si", "Si", "Si", "Lu", "Si", "Si", "Si", "Si", "Si", "Si", "Si", "Si", "Si", "Si", "Si", "Si", "Si", "Si", "Si", "Si", "Si", "Si", "Si", "Si", "Si", "Si", "Si", "Si", "Si", "Si", "Si", "Si", "Si", "Si", "Si", "Si", "Si", "Si", "Si", "Si", "Si", "Si", "Si", "Si", "Si", "Si", "Si", "Si", "Si", "Si", "Si", "Si", "Si", "Lu", "Lu", "Lu", "Lu", "Si", "B", "B", "B", "B", "B", "B", "B", "Lu", "Lu", "Lu", "Lu", "B", "B", "B", "B", "B", "B", "B", "B", "Lu", "Lu", "Lu", "Lu", "B", "B", "B", "B", "B", "B", "B", "B"], "cartesian_positions_angstrom": [[2.549, 3.684, -15.846], [4.469, 0.352, -15.843], [-2.253, 5.347, -15.841], [-0.331, 2.022, -15.823], [3.019, 6.175, -14.954], [4.954, 2.837, -14.956], [2.072, 1.193, -14.932], [0.149, 4.518, -14.934], [1.595, 5.364, -14.101], [3.526, 2.033, -14.102], [-1.323, 3.674, -14.042], [0.607, 0.335, -14.04], [-0.748, 6.21, -13.033], [1.207, 2.903, -13.048], [5.866, 1.161, -13.02], [3.939, 4.486, -12.998], [-1.194, 3.687, -11.916], [0.681, 0.43, -11.919], [2.581, 3.708, -10.584], [4.465, 0.361, -10.583], [4.811, 2.762, -10.537], [2.867, 6.115, -10.543], [-1.889, 5.568, -9.951], [1.969, 3.357, -8.334], [5.696, 3.282, -8.269], [3.768, 6.63, -8.273], [3.93, 0.048, -8.23], [1.906, 1.132, -7.532], [0.003, 4.426, -7.533], [3.824, 4.435, -7.4], [5.795, 1.128, -7.392], [1.923, 1.11, -5.104], [0.0, 4.442, -5.104], [5.77, 1.11, -5.104], [3.846, 4.442, -5.104], [3.846, 2.221, -4.318], [1.923, 5.552, -4.318], [0.0, 2.221, -4.318], [-1.923, 5.552, -4.318], [3.846, 2.221, -1.963], [1.923, 5.552, -1.963], [0.0, 2.221, -1.963], [-1.923, 5.552, -1.963], [-1.923, 3.331, -1.178], [-3.846, 6.662, -1.178], [1.923, 3.331, -1.178], [0.0, 6.662, -1.178], [-1.923, 3.331, 1.178], [-3.846, 6.662, 1.178], [1.923, 3.331, 1.178], [0.0, 6.662, 1.178], [0.0, 4.442, 1.963], [1.923, 1.11, 1.963], [3.846, 4.442, 1.963], [5.77, 1.11, 1.963], [0.0, 4.442, 4.318], [1.923, 1.11, 4.318], [3.846, 4.442, 4.318], [5.77, 1.11, 4.318], [1.923, 5.552, 5.104], [3.846, 2.221, 5.104], [-1.923, 5.552, 5.104], [0.0, 2.221, 5.104], [1.983, 5.605, 7.442], [-0.083, 2.178, 7.44], [-2.008, 5.503, 7.441], [3.837, 2.223, 7.517], [-0.052, 6.576, 8.174], [1.806, 3.357, 8.162], [0.048, 0.041, 8.434], [-1.936, 3.325, 8.474], [0.871, 4.949, 9.792], [-1.653, 5.626, 10.551], [0.217, 2.411, 10.558], [4.92, 0.887, 10.65], [3.217, 3.833, 10.66], [3.52, 6.471, 11.482], [2.635, 1.55, 11.747], [0.663, 4.837, 11.805], [5.527, 3.204, 11.89], [-0.774, 4.003, 12.617], [4.082, 2.388, 12.631], [1.282, 0.751, 12.583], [2.027, 5.627, 12.695], [-0.268, 6.515, 13.48], [1.66, 3.195, 13.486], [6.463, 1.523, 13.489], [4.54, 4.846, 13.5], [2.127, 5.669, 14.468], [4.069, 2.354, 14.453], [1.181, 0.702, 14.42], [-0.751, 4.023, 14.456], [3.577, 6.515, 15.366], [5.515, 3.18, 15.378], [2.629, 1.518, 15.354], [0.696, 4.856, 15.386], [0.214, 2.348, 16.277], [-1.703, 5.688, 16.279], [3.105, 4.022, 16.287], [5.024, 0.694, 16.291], [3.584, 6.525, 17.2], [5.505, 3.183, 17.204], [2.626, 1.519, 17.197], [0.696, 4.847, 17.209], [1.19, 0.703, 18.134], [-0.726, 4.03, 18.143], [4.044, 2.352, 18.132], [2.127, 5.68, 18.14]]}}, {"contact_face": "(0001)", "contact_strains_percent": [4.9, 4.9], "area_angstrom2": 89.7, "formula": "B72Lu45Si112", "electron_barrier_eV": 0.23, "hole_barrier_eV": 0.89, "interface_energy_J_per_m2": 1.01, "k_mesh": [4, 4, 1], "largest_force_eV_per_angstrom": 0.031, "relaxation_settled": true, "thickest_mixed_layer_angstrom": 0.0, "contact_atoms": 117, "contact_atoms_over_3.6_angstrom_from_the_semiconductors": 99, "structure_from_the_learned_potential": {"lattice_angstrom": [[-1.923, 9.993, 0.0], [-7.693, -6.662, 0.0], [4.454, -0.379, 41.799]], "species": ["B", "B", "B", "B", "B", "B", "B", "B", "B", "B", "B", "B", "B", "B", "B", "B", "B", "B", "Lu", "Lu", "Lu", "Lu", "Lu", "Lu", "Lu", "Lu", "Lu", "Si", "Si", "Si", "Si", "Si", "Si", "Si", "Si", "Si", "Si", "Si", "Si", "Si", "Si", "Si", "Si", "Si", "Si", "Si", "Si", "Si", "Si", "Si", "Si", "Si", "Si", "Si", "Si", "Si", "Si", "Si", "Si", "Si", "Si", "Si", "Si", "Si", "Si", "Si", "Si", "Si", "Si", "Si", "Si", "Si", "Si", "Si", "Si", "Si", "Si", "Si", "Si", "Si", "Si", "Si", "Si", "Si", "Si", "Si", "Si", "Si", "Si", "Si", "Si", "Si", "Si", "Si", "Si", "Si", "Si", "Si", "Si", "Si", "Si", "Si", "Si", "Si", "Si", "Si", "Si", "Si", "Si", "Si", "Si", "Si", "Si", "Si", "Si", "Si", "Si", "Si", "Si", "Si", "Si", "Si", "Si", "Si", "Si", "Si", "Si", "Si", "Si", "Si", "Si", "Si", "Si", "Si", "Si", "Si", "Si", "Si", "Si", "Lu", "Lu", "Lu", "Lu", "Lu", "Lu", "Lu", "Lu", "Lu", "B", "B", "B", "B", "B", "B", "B", "B", "B", "B", "B", "B", "B", "B", "B", "B", "B", "B", "Lu", "Lu", "Lu", "Lu", "Lu", "Lu", "Lu", "Lu", "Lu", "B", "B", "B", "B", "B", "B", "B", "B", "B", "B", "B", "B", "B", "B", "B", "B", "B", "B", "Lu", "Lu", "Lu", "Lu", "Lu", "Lu", "Lu", "Lu", "Lu", "B", "B", "B", "B", "B", "B", "B", "B", "B", "B", "B", "B", "B", "B", "B", "B", "B", "B", "Lu", "Lu", "Lu", "Lu", "Lu", "Lu", "Lu", "Lu", "Lu"], "cartesian_positions_angstrom": [[-5.757, 3.344, -15.503], [-1.909, -1.098, -15.497], [-7.015, 4.881, -15.496], [-6.461, 1.492, -15.496], [-3.8, 3.664, -15.495], [-5.768, -1.808, -15.484], [-0.598, 2.598, -15.482], [-1.29, 5.914, -15.481], [-2.561, 2.201, -15.481], [-8.344, 1.15, -15.482], [-4.44, -3.312, -15.481], [-7.059, -5.476, -15.472], [-3.127, 5.553, -15.472], [-5.159, -0.036, -15.47], [-4.451, 7.064, -15.453], [-3.19, 0.354, -15.453], [-1.938, 9.279, -15.452], [-7.679, -2.208, -15.442], [-4.56, 1.816, -13.855], [-5.03, 5.151, -13.856], [-7.681, 3.079, -13.85], [-3.831, -1.471, -13.71], [-1.275, 0.756, -13.708], [-2.546, 7.424, -13.706], [-1.898, 3.962, -13.705], [-7.152, -0.302, -13.703], [-6.295, -3.608, -13.701], [-1.91, -1.103, -11.486], [-5.724, -1.18, -11.429], [-7.757, -4.428, -11.432], [-1.866, 5.622, -11.427], [-7.613, 1.972, -11.389], [-3.646, 2.406, -11.384], [-6.006, 5.623, -11.387], [-5.755, 3.334, -10.758], [-3.915, 6.663, -10.711], [-9.553, 3.268, -10.713], [-3.799, 0.079, -10.708], [-5.89, -3.317, -10.471], [-1.83, 3.448, -10.471], [-7.622, -0.119, -10.47], [-5.763, 3.334, -8.339], [-3.848, 6.666, -8.31], [-9.608, 3.329, -8.313], [-3.836, 0.009, -8.31], [-5.789, -3.346, -8.154], [-7.66, -0.011, -8.154], [-1.916, 3.364, -8.155], [-1.931, 7.779, -7.481], [-1.913, 1.101, -7.481], [-3.834, -2.207, -7.48], [-7.684, 4.404, -7.472], [-3.875, 4.46, -7.471], [-5.732, 1.136, -7.47], [-7.686, -2.217, -7.401], [-7.693, -2.221, -5.104], [-1.923, 7.773, -5.104], [-5.77, 1.11, -5.104], [-7.693, 4.442, -5.104], [-1.923, 1.11, -5.104], [-3.846, 4.442, -5.104], [-3.846, -2.221, -5.104], [-5.77, -1.11, -4.318], [-7.693, 2.221, -4.318], [-3.846, 2.221, -4.318], [-5.77, 5.552, -4.318], [-7.693, -4.442, -4.318], [-1.923, 5.552, -4.318], [-1.923, -1.11, -4.318], [-5.77, -1.11, -1.963], [-7.693, 2.221, -1.963], [-3.846, 2.221, -1.963], [-5.77, 5.552, -1.963], [-7.693, -4.442, -1.963], [-1.923, 5.552, -1.963], [-1.923, -1.11, -1.963], [-3.846, 0.0, -1.178], [-5.77, 3.331, -1.178], [-1.923, 3.331, -1.178], [-3.846, 6.662, -1.178], [-5.77, -3.331, -1.178], [-7.693, 0.0, -1.178], [-1.923, 9.993, -1.178], [-3.846, 0.0, 1.178], [-5.77, 3.331, 1.178], [-1.923, 3.331, 1.178], [-3.846, 6.662, 1.178], [-5.77, -3.331, 1.178], [-7.693, 0.0, 1.178], [-1.923, 9.993, 1.178], [-1.923, 1.11, 1.963], [-3.846, 4.442, 1.963], [-7.693, -2.221, 1.963], [-1.923, 7.773, 1.963], [-3.846, -2.221, 1.963], [-5.77, 1.11, 1.963], [-7.693, 4.442, 1.963], [-1.923, 1.11, 4.318], [-3.846, 4.442, 4.318], [-7.693, -2.221, 4.318], [-1.923, 7.773, 4.318], [-3.846, -2.221, 4.318], [-5.77, 1.11, 4.318], [-7.693, 4.442, 4.318], [-7.693, -4.442, 5.104], [-1.923, 5.552, 5.104], [-5.77, -1.11, 5.104], [-7.693, 2.221, 5.104], [-1.923, -1.11, 5.104], [-3.846, 2.221, 5.104], [-5.77, 5.552, 5.104], [-5.777, 5.55, 7.4], [-5.781, -1.072, 7.472], [-1.894, 5.533, 7.472], [-7.732, 2.195, 7.472], [-3.841, 2.219, 7.481], [-7.706, -4.456, 7.481], [-1.937, -1.101, 7.48], [-5.751, -3.316, 8.151], [-5.805, 3.344, 8.15], [-3.853, 6.629, 8.152], [-3.857, 0.006, 8.307], [-1.921, 3.327, 8.305], [-1.936, 9.982, 8.307], [-7.7, -0.003, 8.342], [-5.84, 3.454, 10.467], [-5.642, -3.347, 10.468], [-3.937, 6.544, 10.469], [-1.852, 3.333, 10.706], [-3.904, 0.062, 10.707], [-1.973, 9.915, 10.708], [-7.703, -0.005, 10.768], [-5.84, 1.361, 11.38], [-2.124, 7.586, 11.386], [-7.454, -2.301, 11.387], [-7.743, 4.507, 11.425], [-3.905, 4.37, 11.426], [-3.778, -2.234, 11.429], [-1.937, 1.107, 11.48], [-3.882, 6.05, 13.693], [-5.252, -3.031, 13.697], [-6.318, 3.652, 13.698], [-7.716, -5.171, 13.703], [-2.58, -0.739, 13.703], [-3.231, 2.586, 13.704], [-8.445, -1.797, 13.845], [-5.794, 0.274, 13.846], [-8.912, 1.534, 13.848], [-5.791, 5.553, 15.432], [-3.84, 0.728, 15.441], [-1.326, 2.944, 15.442], [-0.664, -0.34, 15.442], [-4.488, -1.169, 15.459], [-2.65, 4.458, 15.46], [-8.314, 3.382, 15.46], [-5.78, -4.84, 15.47], [-3.215, 7.806, 15.471], [-5.128, 2.195, 15.471], [-7.109, -3.334, 15.471], [-4.487, 4.095, 15.47], [-3.255, -2.583, 15.471], [-7.011, 1.854, 15.484], [-6.46, -1.535, 15.485], [-1.978, 6.343, 15.486], [-1.945, 1.112, 15.485], [-7.716, 0.001, 15.493], [-7.715, -5.177, 17.296], [-2.584, -0.738, 17.295], [-8.991, 1.495, 17.303], [-5.154, -2.968, 17.295], [-3.875, 5.933, 17.295], [-8.368, -1.849, 17.304], [-6.421, 3.705, 17.295], [-3.228, 2.592, 17.296], [-5.784, 0.362, 17.303], [-5.789, -4.814, 19.089], [-0.661, -0.366, 19.088], [-7.066, 1.851, 19.089], [-3.228, -2.588, 19.09], [-1.944, 6.299, 19.089], [-6.433, -1.484, 19.089], [-4.504, 4.075, 19.09], [-1.304, 2.961, 19.088], [-3.864, 0.741, 19.088], [-7.076, -3.329, 19.089], [-1.945, 1.113, 19.09], [-8.35, 3.338, 19.088], [-4.508, -1.115, 19.089], [-3.225, 7.778, 19.089], [-7.714, 0.002, 19.089], [-5.791, 5.554, 19.089], [-2.592, 4.446, 19.088], [-5.148, 2.221, 19.089], [-7.715, -5.18, 20.897], [-2.587, -0.737, 20.896], [-8.996, 1.485, 20.895], [-5.15, -2.96, 20.896], [-3.868, 5.928, 20.896], [-8.355, -1.847, 20.896], [-6.431, 3.704, 20.896], [-3.228, 2.596, 20.897], [-5.79, 0.372, 20.895], [-5.79, -4.812, 22.701], [-0.666, -0.372, 22.701], [-7.071, 1.853, 22.699], [-3.225, -2.588, 22.701], [-1.94, 6.296, 22.701], [-6.424, -1.48, 22.702], [-4.508, 4.081, 22.701], [-1.302, 2.964, 22.702], [-3.868, 0.745, 22.701], [-7.071, -3.333, 22.702], [-1.95, 1.115, 22.701], [-8.355, 3.331, 22.702], [-4.511, -1.109, 22.7], [-3.226, 7.779, 22.7], [-7.712, 0.005, 22.702], [-5.788, 5.554, 22.7], [-2.583, 4.45, 22.702], [-5.153, 2.225, 22.702], [-7.72, -5.189, 24.49], [-2.597, -0.737, 24.497], [-8.996, 1.484, 24.497], [-5.143, -2.965, 24.497], [-3.865, 5.937, 24.497], [-8.343, -1.845, 24.489], [-6.435, 3.706, 24.497], [-3.235, 2.606, 24.489], [-5.79, 0.376, 24.497]]}, "structure_relaxed_in_r2scan": {"lattice_angstrom": [[-1.923, 9.993, 0.0], [-7.693, -6.662, 0.0], [4.46, -0.374, 42.001]], "species": ["B", "B", "B", "B", "B", "B", "B", "B", "B", "B", "B", "B", "B", "B", "B", "B", "B", "B", "Lu", "Lu", "Lu", "Lu", "Lu", "Lu", "Lu", "Lu", "Lu", "Si", "Si", "Si", "Si", "Si", "Si", "Si", "Si", "Si", "Si", "Si", "Si", "Si", "Si", "Si", "Si", "Si", "Si", "Si", "Si", "Si", "Si", "Si", "Si", "Si", "Si", "Si", "Si", "Si", "Si", "Si", "Si", "Si", "Si", "Si", "Si", "Si", "Si", "Si", "Si", "Si", "Si", "Si", "Si", "Si", "Si", "Si", "Si", "Si", "Si", "Si", "Si", "Si", "Si", "Si", "Si", "Si", "Si", "Si", "Si", "Si", "Si", "Si", "Si", "Si", "Si", "Si", "Si", "Si", "Si", "Si", "Si", "Si", "Si", "Si", "Si", "Si", "Si", "Si", "Si", "Si", "Si", "Si", "Si", "Si", "Si", "Si", "Si", "Si", "Si", "Si", "Si", "Si", "Si", "Si", "Si", "Si", "Si", "Si", "Si", "Si", "Si", "Si", "Si", "Si", "Si", "Si", "Si", "Si", "Si", "Si", "Si", "Lu", "Lu", "Lu", "Lu", "Lu", "Lu", "Lu", "Lu", "Lu", "B", "B", "B", "B", "B", "B", "B", "B", "B", "B", "B", "B", "B", "B", "B", "B", "B", "B", "Lu", "Lu", "Lu", "Lu", "Lu", "Lu", "Lu", "Lu", "Lu", "B", "B", "B", "B", "B", "B", "B", "B", "B", "B", "B", "B", "B", "B", "B", "B", "B", "B", "Lu", "Lu", "Lu", "Lu", "Lu", "Lu", "Lu", "Lu", "Lu", "B", "B", "B", "B", "B", "B", "B", "B", "B", "B", "B", "B", "B", "B", "B", "B", "B", "B", "Lu", "Lu", "Lu", "Lu", "Lu", "Lu", "Lu", "Lu", "Lu"], "cartesian_positions_angstrom": [[-5.762, 3.337, -15.553], [-1.916, -1.101, -15.572], [-7.049, 4.874, -15.55], [-6.448, 1.457, -15.554], [-3.791, 3.684, -15.558], [-5.768, -1.821, -15.548], [-0.614, 2.588, -15.544], [-1.29, 5.912, -15.548], [-2.531, 2.211, -15.541], [-8.353, 1.104, -15.537], [-4.479, -3.29, -15.541], [-7.068, -5.484, -15.533], [-3.135, 5.545, -15.533], [-5.164, -0.04, -15.533], [-4.463, 7.08, -15.513], [-3.176, 0.342, -15.518], [-1.96, 9.26, -15.519], [-7.685, -2.21, -15.494], [-4.52, 1.83, -13.951], [-5.08, 5.172, -13.954], [-7.688, 3.013, -13.954], [-3.832, -1.465, -13.786], [-1.273, 0.738, -13.787], [-2.566, 7.409, -13.79], [-1.904, 3.974, -13.772], [-7.145, -0.319, -13.771], [-6.318, -3.63, -13.771], [-1.917, -1.104, -11.485], [-5.731, -1.186, -11.449], [-7.773, -4.421, -11.447], [-1.862, 5.626, -11.45], [-7.621, 2.046, -11.38], [-3.718, 2.372, -11.38], [-5.953, 5.592, -11.381], [-5.761, 3.337, -10.637], [-3.891, 6.66, -10.672], [-9.574, 3.295, -10.671], [-3.82, 0.054, -10.67], [-5.87, -3.332, -10.501], [-1.868, 3.432, -10.502], [-7.625, -0.085, -10.502], [-5.766, 3.335, -8.268], [-3.85, 6.67, -8.287], [-9.614, 3.327, -8.286], [-3.837, 0.006, -8.286], [-5.792, -3.339, -8.175], [-7.667, -0.012, -8.176], [-1.918, 3.362, -8.176], [-1.926, 7.774, -7.477], [-1.916, 1.108, -7.477], [-3.84, -2.213, -7.476], [-7.693, 4.42, -7.461], [-3.862, 4.46, -7.461], [-5.743, 1.122, -7.461], [-7.69, -2.218, -7.41], [-7.693, -2.221, -5.104], [-1.923, 7.773, -5.104], [-5.77, 1.11, -5.104], [-7.693, 4.442, -5.104], [-1.923, 1.11, -5.104], [-3.846, 4.442, -5.104], [-3.846, -2.221, -5.104], [-5.77, -1.11, -4.318], [-7.693, 2.221, -4.318], [-3.846, 2.221, -4.318], [-5.77, 5.552, -4.318], [-7.693, -4.442, -4.318], [-1.923, 5.552, -4.318], [-1.923, -1.11, -4.318], [-5.77, -1.11, -1.963], [-7.693, 2.221, -1.963], [-3.846, 2.221, -1.963], [-5.77, 5.552, -1.963], [-7.693, -4.442, -1.963], [-1.923, 5.552, -1.963], [-1.923, -1.11, -1.963], [-3.846, 0.0, -1.178], [-5.77, 3.331, -1.178], [-1.923, 3.331, -1.178], [-3.846, 6.662, -1.178], [-5.77, -3.331, -1.178], [-7.693, 0.0, -1.178], [-1.923, 9.993, -1.178], [-3.846, 0.0, 1.178], [-5.77, 3.331, 1.178], [-1.923, 3.331, 1.178], [-3.846, 6.662, 1.178], [-5.77, -3.331, 1.178], [-7.693, 0.0, 1.178], [-1.923, 9.993, 1.178], [-1.923, 1.11, 1.963], [-3.846, 4.442, 1.963], [-7.693, -2.221, 1.963], [-1.923, 7.773, 1.963], [-3.846, -2.221, 1.963], [-5.77, 1.11, 1.963], [-7.693, 4.442, 1.963], [-1.923, 1.11, 4.318], [-3.846, 4.442, 4.318], [-7.693, -2.221, 4.318], [-1.923, 7.773, 4.318], [-3.846, -2.221, 4.318], [-5.77, 1.11, 4.318], [-7.693, 4.442, 4.318], [-7.693, -4.442, 5.104], [-1.923, 5.552, 5.104], [-5.77, -1.11, 5.104], [-7.693, 2.221, 5.104], [-1.923, -1.11, 5.104], [-3.846, 2.221, 5.104], [-5.77, 5.552, 5.104], [-5.776, 5.55, 7.401], [-5.772, -1.086, 7.454], [-1.908, 5.533, 7.454], [-7.724, 2.208, 7.454], [-3.846, 2.219, 7.471], [-7.703, -4.449, 7.47], [-1.932, -1.107, 7.47], [-5.75, -3.321, 8.156], [-5.8, 3.344, 8.157], [-3.854, 6.631, 8.156], [-3.851, 0.004, 8.275], [-1.923, 3.324, 8.277], [-1.935, 9.988, 8.276], [-7.698, -0.004, 8.26], [-5.848, 3.425, 10.474], [-5.666, -3.328, 10.473], [-3.91, 6.556, 10.473], [-1.881, 3.336, 10.656], [-3.896, 0.04, 10.653], [-1.957, 9.936, 10.655], [-7.705, -0.005, 10.624], [-5.848, 1.297, 11.348], [-2.064, 7.612, 11.35], [-7.503, -2.263, 11.352], [-7.741, 4.524, 11.418], [-3.916, 4.367, 11.42], [-3.766, -2.241, 11.417], [-1.937, 1.106, 11.454], [-3.879, 6.034, 13.717], [-5.237, -3.026, 13.718], [-6.326, 3.658, 13.719], [-7.722, -5.186, 13.733], [-2.586, -0.727, 13.735], [-3.216, 2.591, 13.737], [-8.4, -1.827, 13.899], [-5.789, 0.324, 13.903], [-8.953, 1.513, 13.899], [-5.79, 5.552, 15.439], [-3.823, 0.742, 15.463], [-1.32, 2.925, 15.456], [-0.683, -0.332, 15.461], [-4.484, -1.17, 15.477], [-2.648, 4.459, 15.478], [-8.312, 3.382, 15.478], [-5.785, -4.831, 15.494], [-3.251, 7.794, 15.486], [-5.121, 2.236, 15.483], [-7.075, -3.361, 15.486], [-4.491, 4.091, 15.494], [-3.246, -2.578, 15.49], [-7.027, 1.884, 15.498], [-6.429, -1.534, 15.496], [-1.993, 6.32, 15.504], [-1.943, 1.111, 15.517], [-7.715, 0.003, 15.498], [-7.712, -5.18, 17.345], [-2.588, -0.736, 17.346], [-8.995, 1.498, 17.35], [-5.15, -2.974, 17.348], [-3.877, 5.931, 17.349], [-8.37, -1.854, 17.349], [-6.42, 3.71, 17.347], [-3.224, 2.596, 17.346], [-5.777, 0.364, 17.35], [-5.794, -4.813, 19.146], [-0.666, -0.366, 19.136], [-7.068, 1.854, 19.138], [-3.226, -2.586, 19.155], [-1.946, 6.299, 19.143], [-6.435, -1.482, 19.144], [-4.506, 4.07, 19.151], [-1.303, 2.959, 19.14], [-3.863, 0.745, 19.136], [-7.075, -3.33, 19.144], [-1.943, 1.114, 19.163], [-8.35, 3.338, 19.144], [-4.51, -1.112, 19.137], [-3.227, 7.779, 19.143], [-7.714, 0.001, 19.138], [-5.79, 5.554, 19.139], [-2.59, 4.445, 19.138], [-5.145, 2.226, 19.144], [-7.716, -5.18, 20.975], [-2.585, -0.736, 20.968], [-8.994, 1.484, 20.964], [-5.148, -2.96, 20.969], [-3.869, 5.926, 20.97], [-8.355, -1.848, 20.97], [-6.432, 3.702, 20.97], [-3.224, 2.595, 20.975], [-5.793, 0.372, 20.963], [-5.79, -4.812, 22.796], [-0.666, -0.372, 22.795], [-7.074, 1.852, 22.777], [-3.227, -2.587, 22.8], [-1.942, 6.296, 22.795], [-6.427, -1.478, 22.801], [-4.507, 4.078, 22.801], [-1.303, 2.966, 22.8], [-3.872, 0.74, 22.795], [-7.071, -3.333, 22.796], [-1.949, 1.112, 22.802], [-8.351, 3.331, 22.803], [-4.511, -1.104, 22.788], [-3.223, 7.779, 22.792], [-7.714, 0.008, 22.799], [-5.791, 5.553, 22.785], [-2.582, 4.448, 22.796], [-5.153, 2.222, 22.803], [-7.715, -5.193, 24.592], [-2.596, -0.744, 24.594], [-8.997, 1.485, 24.596], [-5.139, -2.964, 24.592], [-3.866, 5.94, 24.593], [-8.34, -1.841, 24.593], [-6.429, 3.703, 24.594], [-3.239, 2.602, 24.592], [-5.792, 0.371, 24.595]]}}], "notes_on_the_results": {"notes": ["at electron barriers under 0.11 eV the Fermi level is inside r²SCAN's own conduction band, whose electrons may hold the barrier up", "in 1 of its 3 cells the two crystals have mixed, so the interface isn't abrupt: the barrier there is that of the mixed layer found, and not of the contact's own crystal and face, and the interface energy includes the heat of that reaction, as far as this thin cell and short search let it go", "the search could add or remove atoms at the chemical potentials given, as if from a reservoir, and the interface energy includes what that gained; had the two crystals been their only source, with pure elements left over, the same cells would give 1.99 J/m², or less if those elements reacted in turn"]}, "run_times": ["structure search with the learned potential PET-MAD, 4 runs (100 to 229 atoms): 583 to 1,321 s each on 16 vCPUs (AMD EPYC).", "r²SCAN relaxation in our DFT code, 3 runs (100 to 229 atoms): 65 to 1,158 s each on 16 vCPUs (AMD EPYC).", "r²SCAN single point in our DFT code, 3 runs (100 to 229 atoms): 197 to 1,135 s each on 16 vCPUs (AMD EPYC)."]}